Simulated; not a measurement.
{"formula": "CaZn2", "space_group": "Imma", "property": "relaxed structure and ground state", "method": {"name": "r²SCAN", "program": "VASP 6.6.1", "in_general": "The crystal is relaxed with density functional theory in VASP, a plane-wave PAW code, using r²SCAN, a meta-GGA functional, with spin. DFT starts from a learned potential's guess (PET-MAD or PET-OMat) where that lies near the starting structure, and from the starting structure too where the guess goes far. A few collinear magnetic orders are tried wherever a moment survives, and the relaxation keeps the starting symmetry unless such an order lowers it. All this is at 0 K, for perfectly ordered crystals, without zero-point energy, spin–orbit coupling, a Hubbard U or long-range dispersion forces. VASP gives the energies, forces and stresses, and our own optimiser moves the atoms and the cell, with the stress corrected for the finite cutoff."}, "structure": {"cell": {"a": 4.53, "b": 7.321, "c": 7.451}, "sites": [["Ca", "4e", 0, 0.25, 0.0519], ["Zn", "8h", 0, 0.0635, 0.6635]], "relaxed_in": "r²SCAN", "starting_structure": "a calculated one from the Materials Project", "before_relaxation": {"space_group": "Imma", "cell": {"a": 4.549, "b": 7.343, "c": 7.431}, "sites": [["Ca", "4e", 0, 0.25, 0.0527], ["Zn", "8h", 0, 0.0642, 0.6635]]}}, "values": {"volume_Å3_per_atom": 20.59, "density_g_per_cm3": 4.59, "formation_energy_eV_per_atom": -0.325, "cohesive_energy_eV_per_atom": 2.0, "band_gap_eV": 0.0, "magnetic_order": "none"}, "notes_on_the_results": {"notes": ["Relaxed CaZn₂: space group Imma, 6 atoms in the primitive cell, 20.59 Å³ per atom, 4.59 g/cm³", "Neighbours: Ca has 12 Zn at 3.09 to 3.33 Å and 4 Ca (2 at 3.72 and 2 at 3.74 Å). Zn has 4 Zn (3 at 2.61 and 1 at 2.73 Å) and 6 Ca at 3.09 to 3.33 Å.", "Formation energy: −0.325 eV per atom, from fcc Ca (space group Fm-3m) and hcp Zn (space group P6_3/mmc).", "Magnetism: no moments. No lower state came from starting with parallel spins.", "Band gap (r²SCAN): none, so it is a metal. The density of states at the Fermi level, averaged over about 0.1 eV, is 0.45 per eV per atom."]}, "run_times": {"this_calculation": ["VASP, r²SCAN single point, 4 runs (6 atoms): from 51 s (180 k-points, light settings) to 4.6 min (360 k-points) on 4 vCPUs, summing to 10 min.", "The learned potential PET-OMat, finite-difference Hessian to precondition DFT's relaxation, 2 runs (6 atoms): 7 to 8 s each on 4 vCPUs (Intel Xeon).", "VASP, r²SCAN relaxation, 2 runs (6 atoms): 2.8 min (160 k-points, 3 steps) and 4.6 min (360 k-points, 4 steps) on 16 vCPUs.", "VASP, r²SCAN single point with band energies (6 atoms, 360 k-points, bands at 145 k-points): 2.3 min on 16 vCPUs (Intel Xeon).", "Together these used 3.3 vCPU-hours."]}}